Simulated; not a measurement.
{"formula": "Ca2Au4ZnGa3", "space_group": "P-4m2", "property": "orbital make-up of the electronic states", "method": {"name": "r²SCAN, with Löwdin's projections of the states", "program": "our DFT code", "known_error": "In our tests on 61 crystals, our DFT code and VASP agreed within 0.05 eV on a centre and 1 point on a share nine times in ten, but another choice of orbitals often changes a share by 10 to 60% of itself, and typically moves a centre by 0.1 eV, or by 0.3 for an early metal's d and 0.7 for a metal's p."}, "notes": ["Our DFT code projects the states on free atoms' orbitals, made orthogonal by Löwdin's method, and our own script averages over energy, so counts and shares are approximate.", "A shell's centre is the mean energy of the middle 80% of its filled states, over all its element's atoms, and its marks are the means around their 10% and 90% points. Its count includes its share of the bonds, so a formally empty shell has one too.", "In our tests against measurement (in arXiv:1505.05245 and arXiv:2007.11150), r²SCAN put the d states of Zn and Cd 1.6 to 3.2 eV too high.", "Energies are from the Fermi level, and states are counted down to −12 eV, or −17 for Zn 3d, Ga 4s and Ga 4p. A shell may have gaps between its marks, so its centre is a mean and needn't be a level. Weight in a distant band can pull a mark far out, and the centre too.", "Densities of states are of both spins, and are converged to about 5%, except beside narrow peaks and in dips. Those at the Fermi level are averaged over about 0.1 eV, so beside a steep edge they take in its tail.", "The rest of the states lies in shells that aren't named, such as most elements' outer s, or in no orbital, as between the atoms. Most metals' empty p shells aren't projected on, so their neighbours' counts and shares take in part of that weight.", "The empty d shell of Ca is projected on for the shares, and not for the counts.", "The d shell of Ca is wide enough to take in part of the neighbours' states, so its weight at the Fermi level can be too high.", "These states are calculated without spin–orbit coupling, which would split Au 5d."], "values": {"filled_shells": {"Au 5d": {"electrons_per_atom": 9.6, "centre_eV": -5.13, "lower_mark_eV": -6.4, "upper_mark_eV": -3.9}, "Zn 3d": {"electrons_per_atom": 10.0, "centre_eV": -7.54, "lower_mark_eV": -7.7, "upper_mark_eV": -6.6}, "Ga 4s": {"electrons_per_atom": 1.5, "centre_eV": -6.53, "lower_mark_eV": -9.1, "upper_mark_eV": -1.5}, "Ga 4p": {"electrons_per_atom": 2.7, "centre_eV": -3.12, "lower_mark_eV": -6.6, "upper_mark_eV": -0.4}}, "states_at_the_fermi_level_per_eV_per_atom": 0.44, "mean_states_per_eV_per_atom_in_ranges_from_the_fermi_level": {"−1.5 to 0 eV": 0.39, "−0.3 to 0 eV": 0.44, "0 to 0.3 eV": 0.41, "0 to 1.5 eV": 0.36}, "shares_at_the_fermi_level_percent": {"Ga 4p": 43, "Ca 3d": 22, "Au 5d": 9, "Ga 4s": 3, "the rest": 21}, "states_at_the_fermi_level_per_eV_per_atom_of_its_element": {"Ca 3d": 0.5, "Au 5d": 0.1, "Zn 3d": 0.008, "Ga 4s": 0.051, "Ga 4p": 0.64}}, "structure": {"cell": {"a": 4.333, "c": 10.761}, "sites": [["Ca", "2g", 0, 0.5, 0.2494], ["Au", "1a", 0, 0, 0], ["Au", "1b", 0.5, 0.5, 0], ["Au", "2g", 0, 0.5, 0.6354], ["Zn", "1c", 0.5, 0.5, 0.5], ["Ga", "1d", 0, 0, 0.5], ["Ga", "2g", 0, 0.5, 0.868]], "relaxed_in": "r²SCAN", "starting_structure": "a calculated one from the Alexandria database"}, "ground_state": {"method": "r²SCAN", "program": "our DFT code", "energy_above_hull_meV_per_atom": 2, "magnetic_order": "none"}, "notes_on_the_results": {"notes": ["Within 1.5 eV of the Fermi level the density of states, per eV and atom and averaged over about 0.1 eV, is highest (0.45) at −0.15 eV. Within 1.5 eV of the Fermi level it is lowest (0.27) at +1.40 eV."]}, "run_times": {"this_property": ["Our DFT code, r²SCAN single point with density of states, 2 runs (10 atoms, 256 k-points, 1,350-point k-mesh for the density of states): 33 to 35 s each on 16 vCPUs (AMD EPYC).", "Of these, the runs added for the analysis of the shells (methods run: r²SCAN) used 8.8 vCPU-minutes.", "Of these, the runs added for the analysis of the Fermi level (methods run: r²SCAN) used 9.3 vCPU-minutes.", "A calculation may also rest on runs that weren't added for it."]}}